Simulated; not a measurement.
{"formula": "SbI3", "space_group": "R-3", "property": "an insulator's gap by self-consistent GW, the same whatever the starting functional", "method": {"name": "QSGW, starting from the crystal as relaxed in r²SCAN+rVV10", "program": "VASP 6.6.1; our DFT code", "as_run": ["QSGW, by VASP on top of our DFT code's G₀W₀, on the structure that r²SCAN+rVV10 relaxed in our DFT code, without spin–orbit coupling or phonons. Starting from HSE06, the levels and orbitals are iterated in both G and the screening."], "by_quantity": ["band gap, least direct gap: QSGW"], "in_general": "Quasiparticle self-consistent GW iterates the levels and orbitals until they reproduce themselves, so it doesn't depend on the starting functional. Its screening lacks the attraction between electrons and holes and is too weak, so its gaps were 0.55 eV wider than measured ones on average over 154 crystals (Großmann and colleagues, 2025). Spin–orbit coupling and phonons, which both narrow gaps, are left out. Our DFT code calculates the first step and VASP the further cycles. Our own scripts extrapolate the first step in plane waves and k-points, add the cycles' change, corrected for their coarse mesh, and interpolate onto denser bands."}, "notes": ["QSGW, by VASP on top of our DFT code's G₀W₀, on the structure that r²SCAN+rVV10 relaxed in our DFT code, without spin–orbit coupling or phonons. Starting from HSE06, the levels and orbitals are iterated in both G and the screening.", "Spin–orbit coupling on I and Sb can narrow the gap by tenths of an eV or more where their p or d states form a band edge, above all a degenerate one."], "structure": {"cell": {"a": 7.423, "c": 20.701}, "sites": [["Sb", "6c", 0, 0, 0.1683], ["I", "18f", 0.0057, 0.3366, 0.919]], "relaxed_in": "r²SCAN+rVV10", "starting_structure": "a measured one from the Crystallography Open Database"}, "values": {"band_gap_by_QSGW_in_eV": 3.29, "least_direct_gap_by_QSGW_in_eV": 3.29}, "notes_on_the_results": {"notes": ["Band gap by QSGW: 3.29 eV, direct, at the zone-boundary point k = (0, 0, 1.5). Other k-points, in another valley or along a flat band, lie so near an edge in energy that whether the gap is direct is too close to tell. Here k is in the reciprocal axes of the conventional cell.", "Between the two edge states HSE06 gives a gap of 2.63 eV, one step of GW from it gives 3.11 and QSGW gives 3.29."], "on_the_method": {"caveats": ["The numerical error is about ±0.22 eV, its largest part from interpolating between the mesh's k-points."], "uncertainty_of_the_calculation": {"band gap": "0.22 eV"}}}, "run_times": {"this_calculation": ["Our DFT code, G₀W₀@HSE06 quasiparticle energies with their ground state (8 atoms, 2×2×2 k-mesh, 814 bands, 100 eV screening cutoff): 27 min on 4 vCPUs (AMD EPYC).", "Our DFT code, G₀W₀@HSE06 quasiparticle energies with their ground state (8 atoms, 16 k-points, 814 bands, 100 eV screening cutoff): 5.3 min on 16 vCPUs (Intel Xeon).", "Our DFT code, G₀W₀@r²SCAN quasiparticle energies with their ground state, 2 runs (8 atoms, 4 k-points): 48 s (814 bands, 100 eV screening cutoff) and 2.0 min (876 bands, 105 eV screening cutoff) on 4 vCPUs (AMD EPYC).", "Our DFT code, G₀W₀@r²SCAN quasiparticle energies with their ground state (8 atoms, 4 k-points, 1,657 bands, 165 eV screening cutoff): 2.5 min on 16 vCPUs (Intel Xeon).", "Our DFT code, G₀W₀@r²SCAN quasiparticle energies with their ground state (8 atoms, 4 k-points, 3,206 bands, 260 eV screening cutoff): 4.9 min on 60 vCPUs (AMD EPYC).", "Our DFT code, r²SCAN+rVV10 single point with band energies (8 atoms, 3×3×3 k-mesh, bands at 2 k-points): 12 s on 4 vCPUs (AMD EPYC)."]}}